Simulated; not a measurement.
{"material": "amorphous Si₈₁Y₁₄Al₅ oxynitride with 19% N", "nominal_atomic_percent": {"Al": 1.82, "N": 12.07, "O": 51.43, "Si": 29.57, "Y": 5.11}, "how_its_cells_were_made": "The learned potential PET-MAD-S 1.6 cooled 6 melts of about 100 atoms (starting temperature 4100 to 4300 K) at 89 to 94 K/ps, with its pressure corrected to DFT's, to 45% of their starting temperature, and then to 300 K in a few ps. VASP, in r²SCAN+rVV10 without spin, then relaxed each glass's atoms and volume at 0 K. Springs kept the hot anions from pairing. So fast a quench leaves more disorder than a real glass has, and the composition may really crystallise or unmix.", "cells": 6, "density": {"method": "The volume that VASP's r²SCAN+rVV10 gave after the learned potential's quench.", "known_error": "It was 4% from the measured density (root mean square) in 45 oxide glasses and dense films.", "g_per_cm3": 2.96}, "thermal_conductivity": {"method": "Calculated by the harmonic theory of Allen and Feldman, in r²SCAN+rVV10 without spin, by our plane-wave PAW DFT code. That relaxed each cell's atoms again at its volume, to 0.003 eV/Å, and found its force constants by perturbation theory, at 500 eV and Γ. They were interpolated to 4×4×4 wavevectors, with the long-ranged forces of the Born charges. A mode's diffusivity sums its couplings to the others by the heat flux, and we gave that sum's delta function a Gaussian's standard deviation of 1.4 to 1.6 meV, which is four spacings of the lower half of the modes. The modes have Bose–Einstein statistics, and the structure is frozen at every temperature. Anharmonicity, the long free paths of sound waves, any electrons' heat and a film's interfaces are left out.", "known_error": "It usually reads low, and it failed its check on films. For about 55 bulk oxide glasses at room temperature, it gave a median 0.8 of the measured value, and 0.65 to 1.1 for eight in ten. About a quarter of those were measured as diffusivities, which we multiplied by our own heat capacities. For 19 oxide and nitride films the median was 0.8 too, but that range was 0.5 to 1.6, and it predicted the changes between one laboratory's films no better than assuming none. In–Zn and In–Ga–Zn oxides read 0.45 to 0.75, and no oxide of Hf or Zr could be checked. Other temperatures are nearly unchecked, and the cold values can be much lower still, as Si₃N₄'s was at 100 K.", "numerical_tests": "In tests on three to fourteen oxide cells each, other k-points, a higher cutoff or HSE06 moved the value at 300 K by under 2%. Twice the atoms moved Al₂O₃'s by 2%, and SiO₂'s by −1 ± 8%. VASP's force constants, with our own sum, agreed within 3% in two cells.", "at_300_k_w_per_m_k": 0.868, "its_standard_error_over_the_cells": 0.01, "by_cell_at_300_k_w_per_m_k": {"1": 0.92, "2": 0.826, "3": 0.857, "4": 0.873, "5": 0.872, "6": 0.864}, "thermal_diffusivity_at_300_k_mm2_per_s": 0.451, "by_temperature_w_per_m_k": {"100 K": 0.401, "150 K": 0.577, "200 K": 0.704, "250 K": 0.797, "300 K": 0.868, "400 K": 0.966, "500 K": 1.03, "600 K": 1.07}}, "minimum_thermal_conductivity": {"method": "Cahill and Pohl's formula, for comparison, with the speeds of sound from Voigt's averages of VASP's r²SCAN+rVV10 elastic constants. For those a learned potential proposed how the ions follow a strain.", "known_error": "For about 75 oxides and nitrides, the value at 300 K was a median 1.0 times the measured one, and 0.7 to 1.6 for eight in ten. Such cells' Young's moduli average about a fifth under the measured ones, so the speeds are probably a tenth low.", "longitudinal_and_transverse_speeds_km_per_s": [6.47, 3.68], "at_300_k_w_per_m_k": 1.2, "at_high_temperature_w_per_m_k": 1.4}, "thermodynamics": {"method": "Our harmonic sums over the same r²SCAN+rVV10 modes of our DFT code, at constant volume.", "known_error": "They weren't checked against measurements. They leave out anharmonicity, expansion, the glass transition and the configurational entropy.", "heat_capacity_j_per_g_k": {"100 K": 0.224, "150 K": 0.359, "200 K": 0.474, "250 K": 0.571, "300 K": 0.651, "400 K": 0.772, "500 K": 0.852, "600 K": 0.906}, "vibrational_entropy_at_300_k_j_per_k_and_mole_of_atoms": 14.0, "zero_point_energy_mev_per_atom": 99.9}, "vibrations": {"method": "Our sums over the same harmonic r²SCAN+rVV10 modes and Allen–Feldman diffusivities of our DFT code, with the cells pooled. A participation ratio is 1 where all atoms share a mode's energy equally.", "known_error": "They weren't checked against measurements. In four cells of various glasses, VASP's wavenumbers agreed within about 5 cm⁻¹ (root mean square). So small a cell describes the lowest band poorly, and overstates a localised mode's participation ratio.", "columns": ["per cent of the modes", "their mean diffusivity in mm²/s", "per cent of the conductivity at 300 K", "their mean participation ratio at Γ", "per cent of the infrared intensity at Γ, by the Born charges of every cell"], "by_wavenumber_per_cm": {"0 to 100": [4.8, 0.856, 14.7, 0.24, 0.3], "100 to 200": [12.4, 0.61, 26.4, 0.39, 1.4], "200 to 300": [12.6, 0.494, 20.2, 0.45, 2.1], "300 to 400": [13.0, 0.43, 16.2, 0.47, 5.1], "400 to 500": [11.8, 0.348, 10.4, 0.45, 8.9], "500 to 600": [7.3, 0.265, 4.1, 0.35, 5.2], "600 to 700": [5.7, 0.27, 2.6, 0.32, 4.4], "700 to 800": [6.9, 0.21, 2.0, 0.26, 7.4], "800 to 900": [5.8, 0.163, 1.0, 0.19, 13.5], "900 to 1000": [6.3, 0.145, 0.7, 0.14, 19.1], "1000 to 1100": [7.7, 0.223, 1.0, 0.2, 21.5], "1100 to 1200": [4.7, 0.267, 0.6, 0.14, 9.1], "1200 to 1300": [1.0, 0.15, 0.1, 0.04, 1.8], "1300 to 1400": [0.1, 0.028, 0.0, 0.02, 0.2]}}, "dielectric_response": {"method": "Perturbation theory in r²SCAN+rVV10 by our DFT code, on a shifted 2×2×2 mesh, with the ions' part from the harmonic modes at Γ. One soft mode can dominate that part in a cell, so these are medians over every cell.", "known_error": "These weren't themselves checked against measurements. In 356 oxide cells both constants were a median 2% above those of a method in VASP, whose static constant erred by about 25% against measured oxides. That one was 1.6 to 1.8 times too high for five of nine films with much La or Zr, and only 0.4 to 0.6 of the four highest measured constants, those of Nb₂O₅, SrTa₂O₆, LaLuO₃ and a bismuth borate.", "electronic_dielectric_constant": 2.79, "static_dielectric_constant": 6.73, "mean_born_charges_e": {"Al": 2.63, "N": -2.14, "O": -1.8, "Si": 3.23, "Y": 3.51}}, "run_times": ["r²SCAN+rVV10 relaxation, perturbation theory with a field and Allen–Feldman sums in our DFT code, 6 runs (96 to 104 atoms): 357 to 693 s each on 16 vCPUs (AMD EPYC)."]}